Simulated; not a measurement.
{"formula": "GeNF", "space_group": "Cmc2_1", "property": "electric field gradients and quadrupole couplings", "method": {"name": "r²SCAN+rVV10", "program": "dft", "known_error": "In our tests on 74 crystals, 83 quadrupole couplings of various elements lay typically 10% from the measured ones, and within 25% four times in five, though small ones can be far off."}, "notes": ["The gradients are for atoms at rest. Vzz is the tensor's principal value of largest size. A coupling is the size of eQVzz/h, for the isotope's tabulated quadrupole moment Q (Stone, IAEA, INDC(NDS)-0833, 2021).", "The remaining notes are on the crystal's structure and ground state.", "The gap in r²SCAN+rVV10 is typically 20 to 30% too narrow, by our tests."], "caution": "The crystal's structure or ground state is in some doubt; see the notes after the results.", "structure": {"cell": {"a": 3.056, "b": 9.644, "c": 5.147}, "sites": [["Ge", "4a", 0, 0.1917, 0], ["N", "4a", 0, 0.2692, 0.3258], ["F", "4a", 0, 0.0159, 0.0668]], "relaxed_in": "r²SCAN+rVV10", "starting_structure": "a calculated one from the Alexandria database"}, "values": {"sites": {"Ge": {"Vzz_1e21_V_per_m2": 5.92, "asymmetry": 0.51, "isotope": "73Ge", "quadrupole_coupling_size_MHz": 28.1, "highest_NQR_line_MHz": 4.58}, "N": {"Vzz_1e21_V_per_m2": -9.2, "asymmetry": 0.01, "Vzz_axis": "at 90° to its shortest bond (to Ge)", "isotope": "14N", "quadrupole_coupling_size_MHz": 4.55, "highest_NQR_line_MHz": 3.43}, "F": {"Vzz_1e21_V_per_m2": 16.0, "asymmetry": 0.21}}}, "ground_state": {"method": "r²SCAN+rVV10", "program": "dft", "energy_above_hull_meV_per_atom": 29, "magnetic_order": "none"}, "notes_on_the_results": {"notes": ["Among the atoms of N, Vzz lies along 2 different directions.", "By Löwdin's projections, N's p orbital along the axis of Vzz holds 1.74 electrons, and the two across it 1.37 each on average. These counts move charge from anions to cations, so they compare only between sites with like neighbours, and to about 0.03 electron. In our tests such counts followed large changes of a gradient, but not always those of about 10%.", "The remaining notes are on the crystal's structure and ground state.", "The crystal lies 29 meV per atom above another structure of this formula, one from our own calculations in space group Pca2_1."]}, "run_times": {"this_property": ["r²SCAN+rVV10 single point with electric field gradients (6 atoms, 480 k-points): 12 s on 4 vCPUs (AMD EPYC).", "r²SCAN+rVV10 single point (6 atoms, 480 k-points): 15 s on 4 vCPUs (AMD EPYC).", "Together these used 1.8 vCPU-minutes."]}}